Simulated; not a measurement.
{"material": "amorphous SiO₂/largely crystalline HfO₂ with an oxide layer of 75% Ra and 25% Ta", "family": "dipole layers between amorphous silica and largely crystalline hafnia", "design": {"dopant": "Ra", "codopant": "Ta", "share": 25}, "added_cations_1e14_per_cm2": {"Ra": 5.44, "Ta": 1.81}, "method": "Learned potentials made this structure. NEP89 quenched the two films, and PET-MAD relaxed them, and then, with every mass set to 25 u, melted the middle of the stack at 5000 K, held it at 3200 K for 4.5 ps, cooled it to 1400 K in 9 ps and then to 100 K, and relaxed it. r²SCAN at 500 eV (PAW, Γ point, dipole correction) then relaxed it for up to 12 steps, towards 0.12 eV/Å. Atoms tagged 0 stayed where the potentials put them, and those tagged 2 moved as one body. The undoped stacks' and crystalline oxides' values were calculated beforehand in the DFT code, with the same PAW files. A threshold shift is the vacuum step of a blank, which is the same stack with a layer of HfO₂, less this stack's.", "check_against_measurements": "This method missed its check: for six elements, differences between mean shifts were 0.32 V off, where 0.25 was allowed and predicting no change gives 0.44. That supports a large change's direction, and not its size. The other quantities are unchecked. No measured shift was compared for Ra.", "limits": "There is no silicon channel, gate metal or fixed charge, and the layer was put at the interface by hand. The potentials have no explicit long-range electrostatics. PET-MAD's energies favour large dipoles more than r²SCAN's do, so it probably exaggerates differences between layers. The slab's free faces can set its gap. The melt's height is fixed by an assumed volume for each oxide, which the added thickness mostly repeats.", "note": "This is one small glass. Its step scatters from glass to glass by 0.6 to 1.2 V, depending on the layer, so only the mean of many is a prediction. A state's shares are as the DFT code divides it among the atoms, and another division would give other shares.", "zero_of_the_shifts": "The blank only adds HfO₂ to HfO₂, which should shift nothing, yet its vacuum step lies 0.26 ± 0.05 V from that of the stack with no layer, for an unknown cause. So the zero of these shifts is unsure by about that much, and those from the blank were mostly more negative than the measured ones.", "threshold_shift_of_all_cells_V": {"mean": -0.951, "standard_error": 0.089, "cells": 128, "mean_from_the_stack_with_no_layer": -0.686}, "r2SCAN": {"vacuum_step_hafnia_less_silica_eV": -0.639, "slab_gap_eV": 4.123, "highest_filled_state_shares": {"O": 0.94, "Si": 0.0, "Hf": 0.04, "Ta": 0.0, "Ra": 0.02}, "lowest_empty_state_shares": {"O": 0.39, "Si": 0.0, "Hf": 0.61, "Ta": 0.0, "Ra": 0.0}, "threshold_shift_V": -0.91, "largest_force_left_eV_per_angstrom": 0.059, "dopants": {"Ra": {"effective_coordination_number": 6.09, "oxygen_bond_angstrom": 2.808, "share_of_its_oxygens_on_Si": 0.38, "share_of_its_oxygens_on_Hf": 0.46}, "Ta": {"effective_coordination_number": 3.9, "oxygen_bond_angstrom": 1.874, "share_of_its_oxygens_on_Si": 0.22, "share_of_its_oxygens_on_Hf": 0.33}}, "Si_O_Si_bridges": 45, "oxygens_on_one_Si": 6, "O_O_bonds": 0}, "structure_from_the_learned_potentials": {"cell_angstrom": [10.5, 10.5, 30.0], "elements": "O O Si O O O O O O O Si O O O Si Si O O Si Si O O Si Si O O Si O Si Si O Si Si Si Si Si O Si Si O Si O Si O O O O O Si O O O O O O Si O O O O O O O Si O O Si O O O O O Hf O O Hf O O O O O Hf Hf Hf O Hf O O O O Hf O O O Hf O O Hf Hf O O O O O O O Hf O O O Hf Hf Hf O O O O O O O O Hf O O O Hf Hf Hf O Hf O Hf O O Hf O O O O Hf Hf Hf O O Ta Ra Ra O Ra Ra O O O O Ra Ra O O O Ta O O O", "tags": "0101110100101101000010010111110001110000000001010000111101111101111110002112122122111122222122111122112112122111211221212211211212222112112212211111111111111111111", "positions_angstrom": [[8.918, 8.432, 8.344], [3.658, 10.224, 12.521], [9.775, 1.052, 7.111], [7.833, 10.111, 10.105], [9.983, 8.677, 10.761], [5.58, 0.679, 11.034], [4.837, 8.443, 7.942], [0.679, 5.135, 11.859], [6.283, 1.078, 8.558], [0.777, 1.049, 6.523], [6.55, 7.859, 11.906], [5.702, 6.305, 5.514], [0.696, 0.411, 11.038], [4.907, 6.305, 9.869], [7.134, 6.383, 6.386], [2.357, 9.992, 13.497], [3.78, 4.45, 5.259], [2.109, 9.531, 5.399], [1.842, 8.138, 6.24], [5.511, 2.351, 7.913], [6.992, 8.478, 13.297], [2.535, 3.349, 7.213], [4.111, 5.93, 5.91], [8.791, 3.372, 10.373], [6.579, 3.515, 7.69], [9.524, 10.164, 13.018], [0.478, 1.457, 9.871], [3.252, 5.624, 11.817], [0.039, 9.689, 11.92], [8.61, 8.675, 9.918], [4.159, 5.885, 7.534], [8.142, 3.76, 7.412], [2.794, 3.078, 8.782], [1.553, 2.555, 13.402], [2.082, 4.607, 11.285], [9.926, 4.563, 12.778], [8.94, 2.442, 6.811], [2.239, 0.499, 6.097], [9.228, 8.556, 6.754], [8.087, 7.658, 5.984], [5.133, 6.892, 8.377], [8.111, 5.044, 6.387], [3.501, 2.99, 5.948], [4.367, 2.756, 8.981], [4.866, 2.257, 6.438], [10.301, 2.794, 10.484], [2.849, 6.98, 5.591], [5.149, 4.023, 11.656], [3.508, 9.333, 8.272], [3.264, 0.193, 7.378], [6.653, 6.576, 7.929], [2.259, 8.384, 7.809], [7.625, 7.627, 10.683], [1.338, 9.024, 12.67], [2.402, 3.121, 12.043], [4.449, 9.977, 11.146], [0.204, 7.961, 6.297], [2.315, 4.343, 9.712], [7.669, 2.191, 10.551], [5.887, 6.386, 12.246], [5.302, 8.638, 11.223], [0.018, 3.079, 13.362], [8.663, 4.085, 8.923], [6.863, 0.876, 10.037], [3.529, 9.821, 9.818], [8.691, 4.286, 11.716], [4.836, 5.588, 11.306], [1.909, 1.824, 9.255], [9.471, 5.371, 14.053], [9.102, 10.183, 6.502], [2.8, 1.732, 5.166], [9.939, 0.973, 8.731], [10.402, 8.014, 24.407], [5.093, 10.451, 21.183], [10.282, 4.921, 19.026], [6.902, 2.767, 24.41], [1.643, 4.89, 21.046], [1.655, 4.06, 24.782], [3.402, 1.291, 23.02], [2.703, 8.15, 18.788], [10.4, 9.266, 22.824], [3.402, 2.765, 24.408], [5.1, 1.312, 19.571], [0.126, 9.07, 20.71], [8.892, 1.408, 17.596], [8.71, 6.262, 18.919], [8.652, 1.621, 24.834], [3.402, 6.542, 23.022], [6.903, 6.541, 23.022], [8.65, 9.31, 24.782], [8.652, 5.429, 23.309], [8.687, 10.106, 21.056], [10.403, 6.544, 23.018], [1.651, 1.619, 24.832], [1.696, 1.14, 18.941], [6.931, 5.059, 19.005], [3.506, 0.04, 19.09], [10.268, 3.924, 20.76], [3.402, 8.015, 24.409], [5.152, 1.619, 24.834], [0.016, 10.288, 19.067], [3.557, 5.442, 19.21], [10.401, 1.293, 23.021], [1.675, 1.84, 17.187], [4.95, 2.003, 13.917], [5.153, 6.869, 24.834], [5.445, 6.477, 19.201], [6.901, 9.265, 22.825], [10.401, 4.016, 22.828], [1.667, 10.438, 21.11], [6.726, 9.172, 20.698], [8.834, 1.154, 19.586], [6.903, 8.014, 24.409], [7.332, 7.581, 19.664], [8.835, 6.479, 17.015], [5.148, 4.06, 24.782], [8.648, 4.061, 24.784], [10.238, 7.565, 19.377], [6.902, 1.292, 23.022], [5.282, 5.253, 21.142], [8.654, 6.869, 24.834], [5.152, 0.179, 23.309], [6.78, 10.46, 19.186], [3.127, 2.564, 19.552], [3.402, 4.016, 22.824], [3.58, 4.087, 20.753], [6.97, 3.834, 20.673], [1.651, 0.18, 23.307], [1.692, 7.803, 21.041], [5.152, 5.43, 23.31], [5.151, 9.31, 24.782], [8.65, 0.18, 23.309], [6.902, 4.014, 22.826], [1.438, 6.217, 17.251], [3.252, 9.07, 20.585], [1.65, 9.31, 24.78], [6.888, 0.13, 16.032], [8.639, 5.21, 21.108], [3.402, 9.264, 22.825], [10.402, 2.765, 24.41], [1.66, 6.486, 19.156], [1.651, 5.43, 23.31], [1.651, 6.869, 24.834], [5.128, 1.686, 17.534], [7.057, 1.674, 17.041], [7.082, 6.287, 14.983], [10.146, 3.786, 16.46], [8.612, 2.612, 21.025], [3.702, 3.838, 16.84], [0.31, 8.427, 16.341], [4.901, 4.734, 14.546], [2.603, 9.37, 14.94], [0.186, 2.254, 19.747], [4.992, 8.017, 20.464], [4.513, 9.382, 16.68], [7.379, 0.734, 13.537], [7.032, 2.382, 19.099], [5.229, 2.76, 20.945], [7.386, 3.034, 15.883], [4.269, 3.534, 13.354], [1.684, 0.997, 13.662], [2.484, 3.414, 14.432], [5.351, 6.933, 17.346]]}, "structure_after_r2SCAN": {"cell_angstrom": [10.5, 10.5, 30.0], "elements": "O O Si O O O O O O O Si O O O Si Si O O Si Si O O Si Si O O Si O Si Si O Si Si Si Si Si O Si Si O Si O Si O O O O O Si O O O O O O Si O O O O O O O Si O O Si O O O O O Hf O O Hf O O O O O Hf Hf Hf O Hf O O O O Hf O O O Hf O O Hf Hf O O O O O O O Hf O O O Hf Hf Hf O O O O O O O O Hf O O O Hf Hf Hf O Hf O Hf O O Hf O O O O Hf Hf Hf O O Ta Ra Ra O Ra Ra O O O O Ra Ra O O O Ta O O O", "tags": "0101110100101101000010010111110001110000000001010000111101111101111110002112122122111122222122111122112112122111211221212211211212222112112212211111111111111111111", "positions_angstrom": [[8.918, 8.432, 8.344], [3.724, 10.475, 12.408], [9.775, 1.052, 7.111], [7.943, 10.161, 10.105], [10.054, 8.613, 10.704], [5.686, 0.69, 11.008], [4.837, 8.443, 7.942], [0.746, 5.243, 11.721], [6.283, 1.078, 8.558], [0.777, 1.049, 6.523], [6.554, 7.92, 11.912], [5.702, 6.305, 5.514], [0.537, 0.432, 11.061], [4.949, 6.329, 9.864], [7.134, 6.383, 6.386], [2.458, 10.126, 13.361], [3.78, 4.45, 5.259], [2.109, 9.531, 5.399], [1.842, 8.138, 6.24], [5.511, 2.351, 7.913], [7.02, 8.599, 13.251], [2.535, 3.349, 7.213], [4.111, 5.93, 5.91], [8.83, 3.424, 10.389], [6.579, 3.515, 7.69], [9.712, 9.77, 13.144], [0.463, 1.472, 9.879], [3.295, 5.714, 11.772], [0.138, 9.574, 11.89], [8.646, 8.685, 9.922], [4.159, 5.885, 7.534], [8.142, 3.76, 7.412], [2.794, 3.078, 8.782], [1.62, 2.649, 13.341], [2.159, 4.68, 11.223], [10.039, 4.727, 12.713], [8.94, 2.442, 6.811], [2.239, 0.499, 6.097], [9.228, 8.556, 6.754], [8.087, 7.658, 5.984], [5.133, 6.892, 8.377], [8.111, 5.044, 6.387], [3.501, 2.99, 5.948], [4.367, 2.756, 8.981], [4.866, 2.257, 6.438], [10.335, 2.839, 10.463], [2.849, 6.98, 5.591], [5.179, 4.068, 11.592], [3.508, 9.333, 8.272], [3.264, 0.193, 7.378], [6.653, 6.576, 7.929], [2.259, 8.384, 7.809], [7.621, 7.682, 10.672], [1.575, 9.05, 12.476], [2.432, 3.2, 11.968], [4.52, 10.045, 11.099], [0.204, 7.961, 6.297], [2.352, 4.389, 9.648], [7.728, 2.226, 10.552], [5.931, 6.439, 12.257], [5.276, 8.653, 11.215], [0.118, 3.271, 13.359], [8.663, 4.085, 8.923], [6.944, 0.907, 10.018], [3.562, 9.868, 9.791], [8.769, 4.372, 11.709], [4.888, 5.64, 11.318], [1.911, 1.825, 9.28], [9.714, 5.69, 13.917], [9.102, 10.183, 6.502], [2.8, 1.732, 5.166], [9.939, 0.973, 8.731], [10.68, 8.534, 24.32], [5.364, 11.0, 21.101], [10.412, 5.368, 18.9], [7.18, 3.286, 24.322], [1.899, 5.446, 20.934], [1.933, 4.579, 24.694], [3.68, 1.811, 22.932], [3.188, 8.54, 18.711], [10.678, 9.785, 22.736], [3.68, 3.285, 24.32], [5.328, 1.868, 19.49], [0.391, 9.585, 20.611], [9.098, 2.032, 17.553], [8.979, 6.821, 18.764], [8.93, 2.14, 24.746], [3.68, 7.062, 22.934], [7.181, 7.061, 22.934], [8.928, 9.829, 24.694], [8.93, 5.949, 23.221], [8.953, 10.648, 21.001], [10.681, 7.063, 22.93], [1.929, 2.138, 24.744], [1.932, 1.648, 18.893], [7.183, 5.638, 18.944], [3.742, 0.543, 19.006], [10.516, 4.475, 20.657], [3.68, 8.535, 24.321], [5.429, 2.139, 24.746], [0.252, 10.84, 19.04], [3.862, 5.912, 19.112], [10.679, 1.812, 22.934], [1.867, 2.385, 17.167], [5.224, 2.029, 13.812], [5.43, 7.389, 24.746], [5.686, 7.04, 19.1], [7.179, 9.784, 22.738], [10.679, 4.536, 22.74], [1.944, 10.957, 21.04], [7.014, 9.723, 20.585], [9.096, 1.698, 19.515], [7.181, 8.534, 24.321], [7.616, 8.171, 19.518], [9.05, 6.879, 16.862], [5.426, 4.58, 24.695], [8.926, 4.581, 24.696], [10.55, 8.035, 19.307], [7.18, 1.812, 22.934], [5.541, 5.794, 21.079], [8.932, 7.388, 24.746], [5.43, 0.698, 23.221], [7.041, 11.026, 19.098], [3.378, 3.064, 19.507], [3.68, 4.535, 22.736], [3.841, 4.616, 20.663], [7.222, 4.392, 20.581], [1.928, 0.699, 23.219], [1.991, 8.36, 20.921], [5.43, 5.949, 23.222], [5.429, 9.829, 24.694], [8.928, 0.7, 23.221], [7.179, 4.534, 22.738], [1.776, 6.472, 17.16], [3.558, 9.587, 20.494], [1.928, 9.829, 24.692], [7.097, 0.677, 15.989], [8.898, 5.758, 21.061], [3.68, 9.783, 22.737], [10.68, 3.285, 24.322], [1.967, 7.021, 19.005], [1.929, 5.949, 23.222], [1.928, 7.389, 24.746], [5.336, 2.261, 17.47], [7.242, 2.222, 16.976], [7.08, 6.368, 15.081], [10.358, 4.153, 16.438], [8.865, 3.167, 20.936], [3.684, 4.369, 16.811], [0.433, 7.995, 15.231], [4.986, 4.767, 14.452], [2.747, 9.519, 14.783], [0.459, 2.783, 19.716], [5.305, 8.549, 20.439], [4.634, 9.891, 16.596], [7.629, 0.754, 13.479], [7.238, 2.944, 19.051], [5.48, 3.311, 20.875], [7.57, 3.597, 15.831], [4.394, 3.505, 13.326], [1.647, 1.068, 13.487], [2.633, 3.375, 14.376], [5.64, 7.444, 17.24]]}, "run_times": ["melt and quench of 2 cells with the learned potential PET-MAD, 64 runs (163 atoms): 2,093 to 5,482 s each on 4 vCPUs (AMD EPYC, Intel Xeon).", "r²SCAN relaxation, 128 runs (163 atoms): 359 to 2,235 s each on 16 vCPUs (AMD EPYC, Intel Xeon).", "HSE06 single point, 4 runs (163 atoms): 521 to 1,198 s each on 16 vCPUs (AMD EPYC, Intel Xeon)."]}